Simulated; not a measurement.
{"formula": "Sc3Au2Ga4", "space_group": "C2/m", "property": "Bader charges", "method": {"name": "r²SCAN, with Bader's analysis of the density", "program": "our DFT code", "known_error": "In our tests on over 100 crystals, our DFT code's and VASP's mean charges of an element differed by 0.01 e in the median, and by about 0.3 e at most, in perchlorates, where our DFT code's match a calculation with all the electrons."}, "notes": ["Sites are numbered by element in the order of the structure's list, and are given only where an element's atoms differ by 0.05 e or more.", "A Bader charge is not an oxidation state: in a salt it's usually smaller, and in an alloy it also counts how the atoms share the space.", "Our own script averages the atoms' charges, and gives any maximum of the density on a bond between two like atoms of a non-metal or metalloid to those atoms.", "Electrons between the atoms, as in an electride, count as an atom's unless the density has a maximum there.", "The values leave out spin–orbit coupling."], "values": {"mean_charges_e": {"Sc": 1.57, "Au": -1.56, "Ga": -0.4}, "charges_of_unlike_sites_e": {"Ga1": -0.34, "Ga2": -0.47}, "mean_basin_volumes_Å3": {"Sc": 11.6, "Au": 26.9, "Ga": 18.8}}, "structure": {"cell": {"a": 10.125, "b": 4.373, "c": 8.155, "beta": 115.04}, "sites": [["Sc", "2a", 0, 0, 0], ["Sc", "4i", 0.3287, 0, 0.342], ["Au", "4i", 0.3936, 0, 0.7267], ["Ga", "4i", 0.0284, 0, 0.3652], ["Ga", "4i", 0.2543, 0, 0.9227]], "relaxed_in": "r²SCAN", "starting_structure": "a calculated one from the Alexandria database"}, "ground_state": {"method": "r²SCAN", "program": "our DFT code", "energy_above_hull_meV_per_atom": 16, "magnetic_order": "none"}, "run_times": {"this_property": ["Our DFT code, r²SCAN single point with Bader charges (9 atoms, 576 k-points): 15 s on 16 vCPUs (AMD EPYC)."]}}